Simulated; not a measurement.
{"formula": "CoSn2", "space_group": "C2/m", "property": "plasma frequency and Fermi velocity", "method": {"name": "r²SCAN", "program": "The DFT code and BoltzTraP2 26.3.1", "known_error": "In our tests on 28 metals, its plasma frequencies missed the measured ones by 13% in the median and were mostly too high, most of all in the magnets Fe and FeSn, at 1.7 and 2.6 times the measured."}, "notes": ["BoltzTraP2 interpolated the bands from 1318 irreducible k-points. The sums over the Fermi surface are at 300 K, without spin–orbit coupling. The plasma frequency is Drude's, unscreened. All electrons are taken to have one mean free path λ, which isn't calculated. Correlations that make electrons heavier are left out.", "The remaining notes are on the crystal's structure and ground state.", "r²SCAN puts the magnetic metals Cr, Fe and Co too low in energy beside many of their compounds, so one that has been made can seem unstable, most of all where that element is among its competing phases. r²SCAN puts grey tin, the reference for Sn, about 0.1 eV per atom too far below white tin, the metal (against the real difference in Mehl et al., arXiv:2010.07168). So a metal's formation energy can be about 0.1 eV too high for each Sn atom, as our fit to measured intermetallics also finds, with a wide scatter. That changes its energy above the hull only where elemental Sn is a competing phase."], "caution": "The crystal's structure or ground state is in some doubt; see the notes after the results.", "values": {"plasma_frequency_eV": 3.84, "rms_fermi_velocity_1e5_m_per_s": 4.44, "resistivity_times_mean_free_path_1e-16_ohm_m2": 15.4, "lowest_plasma_frequency_eV": 2.93, "highest_plasma_frequency_eV": 4.24, "resistivity_times_mean_free_path_along_best_axis_1e-16_ohm_m2": 12.3, "resistivity_times_mean_free_path_along_worst_axis_1e-16_ohm_m2": 24.5}, "structure": {"cell": {"a": 12.57, "b": 4.038, "c": 4.934, "beta": 102.21}, "sites": [["Co", "4i", 0.2095, 0, 0.3397], ["Sn", "4i", 0.1744, 0, 0.8207], ["Sn", "4i", 0.4197, 0, 0.6909]], "relaxed_in": "r²SCAN", "starting_structure": "a calculated one from the Alexandria database"}, "ground_state": {"method": "r²SCAN", "program": "dft", "energy_above_hull_meV_per_atom": 152, "magnetic_order": "none"}, "notes_on_the_results": {"notes": ["The plasma frequency is 4.24 eV at 13° from c, 4.19 along b and 2.93 at 13° from the normal to the bc plane, with a root mean square of 3.84. On their own k-mesh, these sums have 0.58 states per eV and atom at the Fermi level.", "The resistivity times λ is 12.3 × 10⁻¹⁶ Ω m² along b, 13.9 at 15° from c and 24.5 at 15° from the normal to the bc plane, with a harmonic mean of 15.4.", "The remaining notes are on the crystal's structure and ground state.", "Another structure of this formula, one built by analogy with a form of IrSn₂, in space group Fm-3m, lies 94 meV per atom below the crystal.", "Another structure of this formula, a measured one (COD 1524261) in space group I4/mcm, lies 38 meV per atom below the crystal."]}, "run_times": {"this_property": ["r²SCAN single point with band energies, 5 runs (6 atoms, 392 k-points): from 11 s to 18 s (both of those: bands at 320 k-points) on 16 vCPUs (Intel Xeon), summing to 72 s.", "BoltzTraP2, band interpolation and Boltzmann transport, 3 runs (6 atoms, 5 bands): from 4 s (189 irreducible k-points) to 8 s (1,318 irreducible k-points) on 4 vCPUs (Intel Xeon), summing to 16 s.", "Together these used 20 vCPU-minutes."]}}